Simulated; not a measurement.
{"material": "amorphous Zr₆₁Y₃₉", "nominal_atomic_percent": {"Y": 39.0, "Zr": 61.0}, "how_its_cells_were_made": "The learned potential PET-MAD-S 1.6 cooled 6 melts of about 100 atoms (starting temperature 1800 to 2000 K) at 14 to 44 K/ps, with its pressure corrected to DFT's, to 45% of their starting temperature, and then to 300 K in a few ps. VASP, in r²SCAN at one k-point, without spin, then relaxed each glass's atoms and volume at 0 K. So fast a quench leaves more disorder than a real glass has, and the composition may really crystallise or unmix.", "cell": "Number 5 of 6. One cell's values scatter about the glass's.", "atoms_in_the_cell": {"Y": 38, "Zr": 60}, "structure": {"method": "A learned potential's quench, relaxed in r²SCAN by VASP.", "cubic_cell_side_angstrom": 13.821, "positions_angstrom": {"Y": [[12.65, 9.84, 6.16], [11.16, 7.35, 8.21], [6.1, 1.75, 3.15], [6.15, 10.38, 6.08], [0.91, 11.7, 3.25], [10.17, 3.76, 9.2], [3.56, 3.6, 4.03], [11.69, 2.78, 5.16], [7.87, 2.22, 11.64], [2.02, 1.13, 12.28], [4.11, 2.5, 9.56], [13.34, 8.99, 10.5], [5.06, 13.72, 11.32], [9.22, 5.2, 6.09], [4.36, 10.24, 2.7], [3.0, 0.43, 2.31], [12.18, 13.24, 5.57], [4.19, 12.28, 8.29], [10.13, 11.64, 7.72], [8.14, 0.97, 0.75], [12.59, 7.2, 0.22], [12.7, 5.39, 10.96], [0.26, 8.3, 3.25], [10.36, 10.69, 11.07], [10.13, 4.41, 13.3], [5.08, 9.03, 8.94], [11.06, 9.75, 3.02], [9.95, 0.07, 10.18], [4.61, 1.32, 6.44], [1.25, 1.47, 5.96], [2.22, 5.28, 12.39], [10.14, 7.42, 11.52], [2.38, 8.43, 0.46], [2.52, 11.88, 13.81], [9.59, 6.56, 2.55], [3.27, 6.85, 3.94], [12.95, 10.75, 13.79], [0.96, 3.2, 9.9]], "Zr": [[6.69, 12.5, 3.71], [3.59, 7.18, 7.0], [12.98, 4.62, 7.56], [13.03, 13.1, 11.2], [11.09, 1.97, 1.57], [4.82, 10.67, 11.75], [5.38, 4.16, 12.06], [4.96, 1.95, 0.13], [7.01, 0.85, 8.7], [7.4, 13.2, 6.53], [0.67, 4.62, 4.64], [10.79, 13.27, 13.3], [1.29, 11.99, 6.55], [13.55, 0.33, 0.39], [5.65, 12.7, 0.81], [9.49, 8.37, 5.59], [3.77, 12.53, 4.8], [6.8, 5.11, 3.62], [1.77, 11.47, 10.77], [7.7, 6.83, 13.61], [12.25, 4.6, 2.63], [2.87, 9.8, 5.58], [7.77, 9.29, 2.83], [8.84, 11.88, 1.56], [12.54, 1.33, 8.52], [13.14, 11.93, 8.69], [0.53, 7.24, 6.63], [1.77, 9.52, 8.36], [9.31, 0.47, 4.03], [7.1, 6.71, 7.95], [7.23, 11.59, 9.62], [5.61, 7.38, 1.91], [1.45, 6.35, 9.11], [7.17, 4.02, 0.8], [9.82, 1.23, 7.11], [6.9, 3.78, 8.88], [2.11, 3.04, 1.12], [7.51, 2.52, 5.89], [4.91, 7.21, 12.66], [1.53, 0.2, 9.08], [8.4, 9.22, 8.34], [4.37, 4.94, 1.06], [9.03, 3.39, 3.33], [12.17, 2.01, 11.73], [7.77, 5.67, 10.78], [9.03, 11.28, 4.79], [6.51, 9.73, 0.14], [13.32, 3.55, 13.73], [2.65, 8.4, 11.02], [7.18, 8.69, 11.13], [1.14, 5.6, 1.74], [11.8, 12.92, 2.38], [9.63, 9.27, 0.27], [2.39, 4.34, 7.19], [12.04, 6.54, 5.14], [7.72, 12.3, 12.47], [5.34, 4.72, 6.51], [13.77, 1.87, 2.91], [6.3, 7.53, 5.16], [4.59, 5.77, 9.66]]}}, "density": {"method": "The volume that VASP's r²SCAN gave after the learned potential's quench.", "known_error": "Against 31 measured amorphous metals it was 3% high on average, and its root-mean-square error in a change was 9%.", "g_per_cm3": 5.57}, "resistivity": {"method": "Calculated by the Kubo–Greenwood formula, in r²SCAN without spin, by our plane-wave PAW DFT code, at 500 eV on a shifted 3×3×3 mesh. The formula's delta function is broadened to a half-width of 0.1 eV at 1/e of its height. The conductivity is averaged over the axes. The structure is VASP's relaxed one, with no thermal motion, so the temperature enters only by the Fermi function. Spin–orbit coupling, localisation beyond the cell, and a real sample's impurities, voids and surfaces are left out.", "known_error": "It narrowly missed our bar on 93 measured amorphous metals with under 40% of Mn, Fe and Co. It was about 10% low on average, and the root-mean-square error of the logarithm was 26% (32% among films), against 53% for one constant. By a split made afterwards, the 71 that are based on transition metals give 21% against 28%, with 83% of clearly different pairs in the right order, where our bar is 85%. All ten that measure over 300 µΩ cm came out at 0.4 to 0.7 of that. Only one of the 93 held nitrogen, and none was a boride or phosphide of an early transition metal.", "cautions": ["Some of these results are doubtful; see the notes after them."], "at_300_k_microohm_cm": 204.0, "at_other_broadenings_microohm_cm": {"0.05 eV": 208.0, "0.2 eV": 194.0, "0.4 eV": 180.0}, "notes_on_the_results": {"cautions": ["In this cell, Bragg reflections are stronger than in most of our glasses, and such partial order can lower the resistivity.", "The ten checked alloys that were calculated at over 200 µΩ cm came out at 0.5 to 1.4 of their measured values, and mostly too low."]}}, "density_of_states": {"method": "Our sums over the same levels, in r²SCAN without spin, by our plane-wave PAW DFT code, each broadened by exp(−x²/s²) with s = 0.15 eV, and counting both spins.", "known_error": "It wasn't checked against measurements. A measured Sommerfeld coefficient is larger than the bare one, by the electrons' coupling to vibrations and spins.", "at_the_fermi_level_per_ev_and_atom": 1.2}, "run_times": ["r²SCAN ground state and Kubo–Greenwood sums in our DFT code (98 atoms): 485 s on 16 vCPUs (AMD EPYC)."]}